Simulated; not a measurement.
{"formula": "ZrGeTeSe3", "space_group": "Cmc2_1", "property": "a calculation that gave no result", "of": {"calculation": "a switching path"}, "method": {"name": "a switching path, for the crystal as relaxed in r²SCAN+rVV10", "program": "The DFT code for the ground state"}, "notes": ["The remaining notes are on the crystal's structure and ground state.", "Without spin–orbit coupling, a narrow gap in r²SCAN+rVV10 of a compound of Sb, Te, Hg or Tl can be too wide as well as too narrow."], "structure": {"cell": {"a": 3.809, "b": 15.525, "c": 10.478}, "sites": [["Zr", "4a", 0, 0.1543, 0], ["Ge", "4a", 0, 0.2779, 0.2011], ["Te", "4a", 0, 0.4029, 0.6996], ["Se", "4a", 0, 0.1207, 0.7329], ["Se", "4a", 0, 0.2275, 0.4256], ["Se", "4a", 0, 0.4737, 0.4807]], "relaxed_in": "r²SCAN+rVV10", "starting_structure": "a calculated one from the Open Quantum Materials Database"}, "ground_state": {"method": "r²SCAN+rVV10", "program": "dft", "energy_above_hull_meV_per_atom": 15, "magnetic_order": "none"}, "notes_on_the_results": {"notes": ["The polarisation would be the change from a reference, a non-polar structure halfway to the reversed crystal, and each one that DFT was given couldn't be relaxed, or changed too far as it relaxed. The search found only far references, which take a large shear, or a shift of over 1.2 Å for some atom or 0.56 Å as a root mean square. A real crystal may well not switch by so long a route."]}, "run_times": {"this_calculation": ["The learned potential PET-OMat, screening of polarisation-switching paths (12 atoms, 2 paths): 25 s on 4 vCPUs (AMD EPYC).", "r²SCAN+rVV10 relaxation, 4 runs (12 atoms): from 24 s (120 k-points, 7 steps) to 45 s (81 k-points, 15 steps) on 16 vCPUs (Intel Xeon), summing to 2.4 min.", "r²SCAN+rVV10 single point, 2 runs (12 atoms): 20 s (300 k-points) and 20 s (270 k-points) on 16 vCPUs (Intel Xeon).", "Together these used 51 vCPU-minutes."]}}